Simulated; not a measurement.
{"series": "Guests in place of Al at the metastable form of the Σ5 (310)[001] symmetric tilt boundary of CuAl2 (θ phase)", "what_changes": "the guest", "about": "These values are gathered from the members' own records, and the series may have further members that aren't given here. A pair of members is compared in the methods that have both. The methods disagree on it if two put it in opposite orders, each by more than any stated margin, and it's otherwise too close to tell if one is within that margin. Signs are counted likewise. A percentage is null where the mean size is within the margin. Agreement between methods doesn't show that they're right.", "quantities": [{"quantity": "segregation energy, in eV: the guest's lowest form at the boundary less its lowest in the bulk, so negative where it's bound", "methods_and_checks": [{"for": ["Si in place of Al", "S in place of Al", "Cl in place of Al", "Ti in place of Al", "Cu in place of Al"], "about": "r²SCAN relaxations, from a learned potential's search, with the other methods as single points on those structures, scaled to their own lattices. They're at 0 K, with one guest in a small periodic cell. A guest is kept to its named sort of site, in the bulk too, though it may prefer another. In our tests on 6 cases in conducting compounds, twice the area moved the lowest segregation energy by 0.03 eV on average (3% of the mean size, and at most 0.05 eV), and the change in the work of separation by 0.02 eV on average (2% of the mean size, and at most 0.03 eV). Harder searches on other potentials found a form over 0.05 eV lower, in the bulk or at the boundary, in 1 of 20 random cases, and on the faces in 1 of 20. The wider cells were of NiAl, RuAl and TiN, the searches were in those, ZrN and TaN, and neither had a silicide or an antisite. Too few measurements could be compared to pass or fail our segregation energies in conducting compounds. Against the only one, a loosely measured free energy in NiAl, r²SCAN bound the guest too strongly, by 438% of the measured size."}, {"for": ["Mn in place of Al"], "about": "r²SCAN relaxations, from a learned potential's search, with the other methods as single points on those structures, scaled to their own lattices. They're at 0 K, with one guest in a small periodic cell. A guest is kept to its named sort of site, in the bulk too, though it may prefer another. In our tests on 6 cases in conducting compounds, twice the area moved the lowest segregation energy by 0.03 eV on average (3% of the mean size, and at most 0.05 eV), and the change in the work of separation by 0.02 eV on average (2% of the mean size, and at most 0.03 eV). Harder searches on other potentials found a form over 0.05 eV lower, in the bulk or at the boundary, in 1 of 20 random cases, and on the faces in 1 of 20. The wider cells were of NiAl, RuAl and TiN, the searches were in those, ZrN and TaN, and neither had a silicide or an antisite. Too few measurements could be compared to pass or fail our segregation energies in conducting compounds. Against the only one, a loosely measured free energy in NiAl, r²SCAN bound the guest too strongly, by 438% of the measured size."}], "members": [{"member": "Si in place of Al", "r²SCAN": -0.44, "PBEsol": -0.32, "RPBE": -0.34}, {"member": "S in place of Al", "r²SCAN": -1.78, "PBEsol": -1.51, "RPBE": -1.45}, {"member": "Cl in place of Al", "note": "Some forms at the boundary were set aside, since their host stayed below the clean cell's energy without the guest. So that cell isn't its own lowest form.", "r²SCAN": -1.87, "PBEsol": -1.61, "RPBE": -1.52}, {"member": "Ti in place of Al", "r²SCAN": -0.79, "PBEsol": -0.76, "RPBE": -0.73}, {"member": "Mn in place of Al", "r²SCAN": -0.39, "PBEsol": -0.53, "RPBE": -0.44}, {"member": "Cu in place of Al", "r²SCAN": -0.75, "PBEsol": -0.8, "RPBE": -0.65}], "agreement": {"margin": 0.05, "PBEsol against r²SCAN": {"on_each_member's_sign": {"agree": 6, "disagree": 0}, "on_each_pair's_order": {"agree": 13, "disagree": 0, "too_close_to_tell": 2}, "mean_difference": 0.0817, "mean_absolute_difference_as_percent_of_the_mean_size": 14.5, "mean_absolute_difference_in_changes_between_members_as_percent_of_their_mean_size": 26.8}, "RPBE against r²SCAN": {"on_each_member's_sign": {"agree": 6, "disagree": 0}, "on_each_pair's_order": {"agree": 13, "disagree": 0, "too_close_to_tell": 2}, "mean_difference": 0.148, "mean_absolute_difference_as_percent_of_the_mean_size": 16.4, "mean_absolute_difference_in_changes_between_members_as_percent_of_their_mean_size": 24.5}}}, {"quantity": "change in the ideal work of separation, in eV for each guest, when the boundary is parted into two free faces, with the guest in its lowest form on or just under either face", "methods_and_checks": [{"for": ["Si in place of Al", "S in place of Al", "Cl in place of Al", "Ti in place of Al", "Cu in place of Al"], "about": "r²SCAN relaxations, from a learned potential's search, with the other methods as single points on those structures, scaled to their own lattices. They're at 0 K, with one guest in a small periodic cell. A guest is kept to its named sort of site, in the bulk too, though it may prefer another. In our tests on 6 cases in conducting compounds, twice the area moved the lowest segregation energy by 0.03 eV on average (3% of the mean size, and at most 0.05 eV), and the change in the work of separation by 0.02 eV on average (2% of the mean size, and at most 0.03 eV). Harder searches on other potentials found a form over 0.05 eV lower, in the bulk or at the boundary, in 1 of 20 random cases, and on the faces in 1 of 20. The wider cells were of NiAl, RuAl and TiN, the searches were in those, ZrN and TaN, and neither had a silicide or an antisite. Too few measurements could be compared to pass or fail our changes to cohesion in conducting compounds. r²SCAN had the right sign for 0 of 2 guests that mechanical tests find to strengthen NiAl's boundaries, or for 2 of 2 with the guest left where the cut finds it. No other compound was checked."}, {"for": ["Mn in place of Al"], "about": "r²SCAN relaxations, from a learned potential's search, with the other methods as single points on those structures, scaled to their own lattices. They're at 0 K, with one guest in a small periodic cell. A guest is kept to its named sort of site, in the bulk too, though it may prefer another. In our tests on 6 cases in conducting compounds, twice the area moved the lowest segregation energy by 0.03 eV on average (3% of the mean size, and at most 0.05 eV), and the change in the work of separation by 0.02 eV on average (2% of the mean size, and at most 0.03 eV). Harder searches on other potentials found a form over 0.05 eV lower, in the bulk or at the boundary, in 1 of 20 random cases, and on the faces in 1 of 20. The wider cells were of NiAl, RuAl and TiN, the searches were in those, ZrN and TaN, and neither had a silicide or an antisite. Too few measurements could be compared to pass or fail our changes to cohesion in conducting compounds. r²SCAN had the right sign for 0 of 2 guests that mechanical tests find to strengthen NiAl's boundaries, or for 2 of 2 with the guest left where the cut finds it. No other compound was checked."}], "members": [{"member": "Si in place of Al", "r²SCAN": -0.13, "PBEsol": -0.1, "RPBE": -0.16}, {"member": "S in place of Al", "r²SCAN": -0.54, "PBEsol": -0.63, "RPBE": -0.77}, {"member": "Cl in place of Al", "note": "Some forms at the boundary were set aside, since their host stayed below the clean cell's energy without the guest. So that cell isn't its own lowest form.", "r²SCAN": -1.46, "PBEsol": -1.59, "RPBE": -1.67}, {"member": "Ti in place of Al", "r²SCAN": 0.72, "PBEsol": 0.6, "RPBE": 0.69}, {"member": "Mn in place of Al", "r²SCAN": 0.21, "PBEsol": 0.34, "RPBE": 0.26}, {"member": "Cu in place of Al", "r²SCAN": 0.34, "PBEsol": 0.4, "RPBE": 0.21}], "agreement": {"margin": 0.05, "PBEsol against r²SCAN": {"on_each_member's_sign": {"agree": 6, "disagree": 0}, "on_each_pair's_order": {"agree": 15, "disagree": 0}, "mean_difference": -0.02, "mean_absolute_difference_as_percent_of_the_mean_size": 16.5, "mean_absolute_difference_in_changes_between_members_as_percent_of_their_mean_size": 14.1}, "RPBE against r²SCAN": {"on_each_member's_sign": {"agree": 6, "disagree": 0}, "on_each_pair's_order": {"agree": 14, "disagree": 0, "too_close_to_tell": 1}, "mean_difference": -0.0967, "mean_absolute_difference_as_percent_of_the_mean_size": 20.0, "mean_absolute_difference_in_changes_between_members_as_percent_of_their_mean_size": 14.7}}}]}